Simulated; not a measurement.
{"formula": "TeSe", "space_group": "P1", "property": "surface energy and band edges", "of": {"face": "(1 1 -1)", "terminations": ["half a plane of Se, with Te at 0.25 Å, Te at 1.51 Å, Se at 1.79 Å and Se at 2.18 Å beneath it as cut", "half a plane of Se, with Te at 0.18 Å beneath it as cut"]}, "method": {"name": "r²SCAN+rVV10 on a slab, with HSE06 for the band edges that are marked so", "program": "dft", "known_error": "We haven't tested such a face's values against measurement."}, "notes": ["Layers, chains or molecules can stay where the learned potential left them, with forces under the limit, so the outer atoms' moves are unsure.", "The cut leaves half of one plane on each side, and a face that ends in a whole plane can have very different values.", "The cut breaks 1.0 Se–Se (2.42 Å) and 1.0 Te–Se (2.63 Å) bonds per nm², for the two new faces together.", "The slab's two sides differ, so its energy and stress are their means, and any pair of numbers is in the order of the terminations.", "The slab is bare and stoichiometric. A learned potential (PET-OMat) chose its cut and starting positions, from which r²SCAN+rVV10 relaxed it, with its middle held. A reconstruction may have been missed.", "The remaining notes are on the crystal's structure and ground state.", "Without spin–orbit coupling, a narrow gap in r²SCAN+rVV10 of a compound of Sb, Te, Hg or Tl can be too wide as well as too narrow.", "With spin–orbit coupling a gap in r²SCAN+rVV10 is usually too narrow, so it needn't be nearer the real one than the gap without."], "caution": "Some of these results are doubtful; see the notes after them.", "values": {"mean_surface_energy_J_per_m2": 0.3, "ionisation_energy_eV": null, "electron_affinity_eV": null, "mean_tensile_surface_stress_averaged_over_directions_N_per_m": 0.4, "outer_atoms_move_out_from_slab_middle_A": [{"Se": -0.07}, {"Se": 0.09}]}, "structure": {"cell": {"a": 4.314, "b": 4.361, "c": 10.986, "alpha": 89.07, "beta": 89.46, "gamma": 61.12}, "sites": [["Te", "1a", 0, 0, 0], ["Te", "1a", 0.0043, 0.9924, 0.5149], ["Te", "1a", 0.7362, 0.7229, 0.336], ["Se", "1a", 0.5047, 0.2229, 0.1666], ["Se", "1a", 0.504, 0.23, 0.6816], ["Se", "1a", 0.7339, 0.7725, 0.8357]], "relaxed_in": "r²SCAN+rVV10", "starting_structure": "a calculated one from the Materials Project", "slab": {"atoms": 84, "thickness_A": 24.6, "surface_cell": {"a": 8.82, "b": 11.84, "gamma": 100.1}}}, "ground_state": {"method": "r²SCAN+rVV10", "program": "dft", "energy_above_hull_meV_per_atom": 2, "magnetic_order": "none"}, "notes_on_the_results": {"notes": ["Once relaxed, the slab seems to have an electric field inside, which tilts its levels from one face to the other. So its levels are unreliable, and aren't given as values.", "Relaxing forms new Se–Se bonds of 2.33 Å in place of severed ones.", "It moves Se atoms by up to 1.3 Å, so the values are of a face that has rearranged, and may no longer end as it was cut.", "The values leave out spin–orbit coupling, which takes the crystal's gap from 0.65 to 0.51 eV, and can move both band edges.", "Another cut of this face gives 0.29 J/m², as the mean of its two sides.", "Another cut of this face, which the learned potential puts about as low or lower, wasn't calculated to the end or failed a check."]}, "run_times": {"this_property": ["The learned potential PET-OMat, first guess at the structure, which DFT may not use (6 atoms): 7 s on 4 vCPUs (Intel Xeon).", "The learned potential PET-OMat, screening and relaxations of candidate slabs, 6 runs (at most 128 atoms): from 46 s (1 face) to 2.6 min (14 faces) on 16 vCPUs (AMD EPYC), summing to 8.4 min.", "r²SCAN+rVV10 single point, 45 runs: from 6 s (6 atoms, 210 k-points) to 6.8 min (84 atoms, 35 k-points, cell with vacuum) on 16 vCPUs, summing to 81 min.", "r²SCAN+rVV10 single point, 3 runs (6 atoms, 189 k-points): 16 to 17 s each on 4 vCPUs (AMD EPYC), summing to 50 s.", "r²SCAN+rVV10 relaxation in a fixed cell, 12 runs (6 k-points, cell with vacuum): from 80 s (48 atoms, 7 steps) to 4.0 min (84 atoms, 7 steps) on 16 vCPUs, summing to 31 min.", "r²SCAN+rVV10 single point with band energies, 6 runs (12 k-points, bands at 17 k-points, cell with vacuum): from 4.0 min (72 atoms) to 6.4 min (84 atoms) on 16 vCPUs (AMD EPYC), summing to 32 min.", "r²SCAN+rVV10 single point with band energies, 2 runs (6 atoms, bands at 1 k-point): 10 s (96 k-points) and 11 s (112 k-points) on 4 vCPUs (AMD EPYC).", "HSE06 single point with band energies (6 atoms, 96 k-points, bands at 6 k-points): 44 s on 16 vCPUs (AMD EPYC).", "HSE06 single point, 6 runs (4 k-points, cell with vacuum): from 49 min (48 atoms) to 4.1 h (60 atoms) on 32 vCPUs, summing to 13 h.", "Together these used 450 vCPU-hours.", "These runs were for 10 cuts of its faces together."]}}